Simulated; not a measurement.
{"formula": "SrNiOsO6", "space_group": "P312", "property": "effective masses", "method": {"name": "r²SCAN+U without spin–orbit coupling or phonons, as the bare bands' conductivity masses, averaged over each edge's carriers at 300 K", "program": "The DFT code and BoltzTraP2 26.3.1"}, "notes": ["A carrier's mass is the harmonic mean over directions.", "The distance to the next band is the least at one k-point, among the states within 0.1 eV of the edge.", "A density-of-states mass is that of one band with both spins which would hold as many carriers.", "Spin–orbit coupling on its heavy atoms can change the masses markedly.", "The moments are held in their order, which a real crystal may have lost at 300 K. Another order, even of nearly the same energy, can halve or double a heavy mass.", "These masses can depend strongly on the U, and with the same U two codes differed by a quarter in one of our tests. Real carriers in such a crystal may hop as small polarons, which are left out.", "Coordinates of k are in the reciprocal axes of the conventional cell.", "The remaining notes are on the crystal's structure and ground state.", "In our tests on oxides of divalent Mn or Ni, the gap in r²SCAN with a U was mostly too narrow, by up to 1.8 eV.", "r²SCAN+U can choose the wrong magnetic order, or give one to a crystal that really has none."], "caution": "Some of these results are doubtful; see the notes after them.", "structure": {"cell": {"a": 5.195, "c": 5.232}, "sites": [["Sr", "1a", 0, 0, 0], ["Ni", "1d", "1/3", "2/3", 0.5], ["Os", "1f", "2/3", "1/3", 0.5], ["O", "6l", 0.3937, 0.024, 0.7016]], "relaxed_in": "r²SCAN+U (U = 2.4 eV on Ni)", "starting_structure": "a calculated one from the Alexandria database"}, "values": {"electron_mass_mₑ": 0.8, "electron_masses_by_direction_mₑ": {"in the ab plane": 0.69, "along c": 1.2}, "electron_density_of_states_mass_mₑ": 0.47, "effective_density_of_conduction_states_at_300_K_per_cm3": 8e+18, "conduction_bottom_at": "Γ", "distance_to_the_next_conduction_band_of_its_spin_eV": 0.62, "distance_to_the_conduction_bottom_of_the_other_spin_eV": 0.14, "hole_mass_mₑ": 3.2, "hole_masses_by_direction_mₑ": {"in the ab plane": 2.3, "along c": 14}, "hole_density_of_states_mass_mₑ": 3.2, "effective_density_of_valence_states_at_300_K_per_cm3": 1.4e+20, "valence_top_at": "near k = (0, 0, 0.17)", "distance_to_the_next_valence_band_of_its_spin_eV": 0.0, "distance_to_the_valence_top_of_the_other_spin_eV": 0.46}, "ground_state": {"method": "r²SCAN+U", "program": "dft", "energy_above_hull_meV_per_atom": 29, "magnetic_order": "ferromagnetic", "kind_of_order_is_decided_in_this_method": false}, "notes_on_the_results": {"notes": ["The gap of these bands, 0.42 eV, is well under HSE06's, 1.20, but HSE06 can overstate the gaps of such compounds, so either may be the nearer.", "The real crystal may be a metal, without these band edges.", "The remaining notes are on the crystal's structure and ground state.", "The magnetic order is undecided, since the lowest states are too close to rank with confidence.", "The gap depends on the order: in r²SCAN+U and on the same k-points, another state, with opposed spins and no net moment, has a gap that is 0.10 eV wider."], "on_the_method": {"known_error": "We have no test on magnets or on bands as narrow as its holes', whose masses depend strongly on the functional and the U, and whose real carriers often hop as small polarons."}}, "run_times": {"this_property": ["r²SCAN+U single point with band energies, 5 runs (9 atoms, 8×8×8 k-mesh, spin-polarised): from 18 s (bands at 65 k-points) to 36 s (bands at 320 k-points) on 16 vCPUs (Intel Xeon), summing to 2.1 min.", "r²SCAN+U single point with band energies (9 atoms, 8×8×8 k-mesh, bands at 1 k-point, spin-polarised): 36 s on 4 vCPUs (Intel Xeon).", "BoltzTraP2, band interpolation and Boltzmann transport (9 atoms, 5 bands, 249 irreducible k-points): 7 s on 4 vCPUs (AMD EPYC).", "Together these used 37 vCPU-minutes."]}}